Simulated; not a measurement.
{"formula": "Fe2Rh", "space_group": "P4/mmm", "property": "electric field gradients and quadrupole couplings", "method": {"name": "r²SCAN", "program": "dft", "known_error": "In our tests on 74 crystals, none a known magnet or with a U, 83 quadrupole couplings lay typically 10% from the measured ones, but small ones can be far off, and in four salts with nearly degenerate d orbitals Fe's Mössbauer splittings were mostly 1.6 to 3 times too large."}, "notes": ["The gradients are for atoms at rest. Vzz is the tensor's principal value of largest size. A site's number counts its element's sites in the structure's order.", "The gradients are those of the magnetic state, whose order, uneven filling of the orbitals or slight distortion can give a site a gradient or an asymmetry that the structure's symmetry forbids. Where it makes a site's atoms differ, the largest is given.", "The remaining notes are on the crystal's structure and ground state.", "r²SCAN puts the magnetic metals Cr, Fe and Co too low in energy beside many of their compounds, so one that has been made can seem unstable, most of all where that element is among its competing phases.", "r²SCAN can give a metal moments that are too large, or that the real one lacks, and can choose the wrong order."], "caution": "Some of these results are doubtful; see the notes after them.", "values": {"sites": {"Fe1": {"Vzz_1e21_V_per_m2": 0.41, "asymmetry": 0.0, "Vzz_axis": "along c"}, "Fe2": {"Vzz_1e21_V_per_m2": 0.67, "asymmetry": 0.0, "Vzz_axis": "along c"}, "Fe3": {"Vzz_1e21_V_per_m2": -0.32, "asymmetry": 0.0, "Vzz_axis": "along c (towards a neighbouring Fe)"}, "Rh": {"Vzz_1e21_V_per_m2": 0.47, "asymmetry": 0.0}}}, "structure": {"cell": {"a": 2.946, "c": 8.873}, "sites": [["Fe", "1a", 0, 0, 0], ["Fe", "1d", 0.5, 0.5, 0.5], ["Fe", "2g", 0, 0, 0.3438], ["Rh", "2h", 0.5, 0.5, 0.1702]], "relaxed_in": "r²SCAN", "starting_structure": "a calculated one from the Alexandria database"}, "ground_state": {"method": "r²SCAN", "program": "dft", "energy_above_hull_meV_per_atom": 3, "magnetic_order": "ferromagnetic"}, "notes_on_the_results": {"notes": ["At Fe1, a coarser mesh of k-points changes the gradient by 7%.", "By Löwdin's projections, Fe1's d orbitals hold 6.41 electrons, and dxy + dx²−y² − (dxz + dyz)/2 − dz² is +0.01, with z along the axis of Vzz; Fe2's d orbitals hold 6.82 electrons, and dxy + dx²−y² − (dxz + dyz)/2 − dz² is +0.01, with z along the axis of Vzz; Fe3's d orbitals hold 6.58 electrons, and dxy + dx²−y² − (dxz + dyz)/2 − dz² is 0.00, with z along the axis of Vzz. These counts move charge from anions to cations, so they compare only between sites with like neighbours, and to about 0.03 electron. A positive imbalance makes Vzz more positive, but uneven p orbitals, which aren't counted, often outweigh it.", "At Rh, a coarser mesh of k-points may change the gradient by up to a quarter, or by 0.04 × 10²¹ V/m² where it is small.", "The remaining notes are on the crystal's structure and ground state.", "The ground state leaves out spin–orbit coupling, which is strong on Rh, and can change or remove the moments, and with them the order and any gap."]}, "run_times": {"this_property": ["r²SCAN single point with electric field gradients, 2 runs (6 atoms, spin-polarised): 18 s (2,250 k-points) and 28 s (5,120 k-points) on 16 vCPUs (AMD EPYC).", "r²SCAN single point (6 atoms, 1,152 k-points, spin-polarised): 92 s on 4 vCPUs (Intel Xeon).", "Together these used 18 vCPU-minutes."]}}